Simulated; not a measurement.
{"title": "The resistivity that dilute Rh adds to Cu", "method": "Plane-wave PAW DFT in our DFT code, at 570 eV with a Fermi–Dirac smearing of 0.1 eV. In a small cell of 64 sites, r²SCAN relaxed each defect from one or more shaken starts with no symmetry, and the lowest end was searched for lower electronic and magnetic states in each functional but LAK, which is run without spin, and only where r²SCAN finds no moment. A moment that gains under 0.01 eV is dropped. That form, and up to two within 0.2 eV of it, were then relaxed with their symmetry held in a large cell of 216 sites at the crystal's own lattice, which chose between them. The resistivity is that of a lone defect in the infinite metal, to all orders in the large cell's self-consistent potential (on 4×4×4 k-points), and is averaged over its equivalent sites and orientations. One at.% is one defect for each 100 of the crystal's atoms. PBEsol, RPBE and LAK take the same structure, scaled to their own volume of the crystal. It's the cold, dilute limit, with no phonons, clusters or Kondo effect, and with no spin–orbit coupling unless that is named.", "our tests": "In our r²SCAN tests on about ten symmetric defects in six good metals, a denser mesh or a smearing of 0.04 eV changed the resistivity by at most 2%, and a cell of half the size by at most 4% (or 5% for one very weak scatterer). On 28 impurities' places, about twice as many fresh starts of the same kinds found nothing lower by more than about 0.01 eV, but other kinds of start often did. The functionals' spread is no bound on the error. Where H, B, C, N, O, F, P, S, Cl or Ar stands for a host atom, it was also searched from farther off that site. That found a lower form or pair at about one site in five, as their records say. Other guests had that search only in a few roomy hosts. About 600 of the searched sites also had a wider search in VASP, which led to a still lower form or pair at about 4% of them, so some of the rest probably have one too.", "lab check": "This method passed its lab check on elemental metals. The main method differed from the measured residual resistivities of 67 solutes and vacancies, in 12 elemental metals, by 30% on average, where our limit for passing is 35%. The 6 vacancies were off by a factor of 1.6 on average (5 too high), and the 12 solutes in cobalt by a factor of 1.6 on average (11 too low). The worst was a magnetic solute, too low by a factor of 4.9 in r²SCAN, but within a quarter in three other functionals. The main method differed from 6 less certain values, among them Ru's only two, by a factor of 2.3 on average. We found no measurement for Rh, Ir or a compound.", "host": {"formula": "Cu", "structure": "fcc", "space group": "Fm-3m (225)", "a, b and c in r²SCAN, Å": [3.576, 3.576, 3.576]}, "defects": [{"defect": "Rh on the Cu site", "the added resistivity in the dilute limit, in µΩ·cm per at.%, as a mean over directions": {"r²SCAN": 3.49, "PBEsol": 3.58, "RPBE": 3.51, "LAK": 3.4}, "the methods' range, as % of their mean": 5, "that resistivity from the small cell, in r²SCAN": {"relaxed": 3.46, "with the host's atoms left on their sites": 3.39}, "the relaxed defect, in r²SCAN": {"nearest atoms' distances from it, Å (and those of their sites in the perfect crystal)": ["12 Cu at 2.56 (2.53)"], "largest move of a host atom, Å": 0.03, "swelling of the crystal at a fixed number of sites, Å³, from the stress": 3.1, "Bader charge, e": -0.43}, "search": {"starts": 1}}], "series": ["The resistivity of Rh in place of an atom in conductors for wiring", "The resistivity of foreign atoms on the Cu site of Cu"], "structures, in r²SCAN": {"crystal": {"primitive vectors, Å": [[0.0, 1.7879, 1.7879], [1.7879, 0.0, 1.7879], [1.7879, 1.7879, 0.0]], "atoms, Å": ["Cu 0 0 0"], "supercell, in primitive vectors": [[6, 0, 0], [0, 6, 0], [0, 0, 6]]}, "Rh on the Cu site": {"place in the crystal, Å": [0.0, 0.0, 0.0], "nearest atoms, from there": ["Rh 0 0 0", "Cu 1.81 1.81 0", "Cu -1.81 -1.81 0", "Cu 1.81 0 1.81", "Cu 0 -1.81 1.81", "Cu -1.81 0 -1.81", "Cu 0 1.81 -1.81", "Cu 0 1.81 1.81", "Cu -1.81 0 1.81", "Cu -1.81 1.81 0", "Cu 0 -1.81 -1.81", "Cu 1.81 0 -1.81", "Cu 1.81 -1.81 0", "Cu 0 0 3.577", "Cu 0 3.577 0", "Cu -3.577 0 0", "Cu 3.577 0 0", "Cu 0 -3.577 0", "Cu 0 0 -3.577"]}}, "run_times": ["r²SCAN relaxation of the perfect crystal in our DFT code (1 atoms): 4 s on 8 vCPUs (AMD EPYC).", "r²SCAN relaxations from several starts, without symmetry, in our DFT code (64 atoms): 725 s on 16 vCPUs (AMD EPYC).", "r²SCAN search for lower electronic states in our DFT code (64 atoms): 360 s on 16 vCPUs (AMD EPYC).", "PBEsol stresses of the perfect crystal, for its volume, in our DFT code (1 atoms): 5 s on 8 vCPUs (AMD EPYC).", "PBEsol search for lower electronic states in our DFT code (64 atoms): 154 s on 16 vCPUs (AMD EPYC).", "RPBE stresses of the perfect crystal, for its volume, in our DFT code (1 atoms): 6 s on 8 vCPUs (AMD EPYC).", "RPBE search for lower electronic states in our DFT code (64 atoms): 143 s on 16 vCPUs (AMD EPYC).", "r²SCAN relaxation in our DFT code (216 atoms): 84 s on 16 vCPUs (AMD EPYC).", "r²SCAN residual resistivity in our DFT code, 3 runs (64 to 216 atoms): 35 to 371 s each on 16 vCPUs (AMD EPYC).", "PBEsol residual resistivity in our DFT code (216 atoms): 261 s on 16 vCPUs (AMD EPYC).", "RPBE residual resistivity in our DFT code (216 atoms): 236 s on 16 vCPUs (AMD EPYC).", "LAK stresses of the perfect crystal, for its volume, in our DFT code (1 atoms): 6 s on 8 vCPUs (AMD EPYC).", "LAK residual resistivity in our DFT code (216 atoms): 317 s on 16 vCPUs (AMD EPYC).", "r²SCAN single point on the perfect supercell in our DFT code, 2 runs (64 to 216 atoms): 12 to 35 s each on 16 vCPUs (AMD EPYC).", "PBEsol single point on the perfect supercell in our DFT code (216 atoms): 30 s on 16 vCPUs (AMD EPYC).", "RPBE single point on the perfect supercell in our DFT code (216 atoms): 32 s on 16 vCPUs (AMD EPYC).", "r²SCAN stresses of the perfect crystal, for its volume, in our DFT code (1 atoms): 7 s on 8 vCPUs (AMD EPYC)."]}